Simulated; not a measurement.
{"subject": "a clean grain boundary", "material": "Zr (hcp)", "boundary": "(30-32)[1-210] symmetric tilt boundary", "method": "Plane-wave PAW DFT in our DFT code, at 0 K, without vibrations or spin–orbit coupling. The cell is a periodic bicrystal of 60 atoms, with two equivalent boundaries about 13 Å apart. r²SCAN relaxed its atoms (to 0.01 eV/Å, from a shaken start in place of the program's test for saddles) and its third vector, with the other two held at r²SCAN's bulk lattice. The boundary's energy is the bicrystal's excess over the perfect crystal, on the same k-points in the plane. The work of separation is the energy to part one boundary into two faces in the same repeat, so it has no plastic work and no larger reconstruction. The faces are as the cut leaves them, and may keep part of the boundary. r²SCAN relaxed the faces on a coarser mesh, and their energy is on the bicrystal's. The values in PBEsol and RPBE are single points on r²SCAN's structures, scaled evenly to each method's own bulk volume. The bicrystal's mesh has 72 k-points, a Gaussian smearing of 0.15 eV is extrapolated to none, and the smooth cutoff's middle is 450 eV in r²SCAN, 450 eV in PBEsol and 450 eV in RPBE. The search for lower electronic states was on for these energies.", "search": "Potentials only proposed the structures. 1,268 trials, many with annealing, varied the grains' slide and the boundary's number of atoms, in repeats of up to 2 coincidence cells. Most ran on the learned potential NEP89, and the learned potential PET-MAD ranked the best. The first two searches, which were independent, ended on the same energy. r²SCAN relaxed 3 candidates, and this is the lowest that ended soundly, or the simplest within 0.003 J/m² plus 0.7% of it. The cut is the weakest that the potential found among 41 flat and wavy ones.", "lab_check": "This sort missed its lab check, of clean boundaries in metals. The median of three of our higher-energy boundaries stood for a polycrystal. The energies were measured hot, and ours are at 0 K. Works of separation are unchecked.", "our_tests": "These are of samples from all our crystals. Of 62 boundaries searched again, about three times as long and from other seeds, 4 fell by 3 to 5% in energy and no other by over 1%. In 30, grains 1.7 times as thick changed the energy by 1.3% on average (at most 6.5%), and the excess volume by 0.03 Å (10% of its mean). Relaxing 13 again, with no symmetry and the program's own tolerances and test for saddles, left 12 within 0.5%, while one grain of the other transformed. On six, VASP's r²SCAN was within 3% of our DFT code's in the work of separation, and in the energy within 4%, or 0.003 J/m² for a twin of 0.02.", "doubts": ["In our r²SCAN single points the ω phase lies about 15 meV an atom below hcp, so an ω-like core would be favoured.", "Some of these results are doubtful; see the notes after them."], "geometry": {"relation": "The upper grain is the lower one turned by 180° about the boundary's normal.", "disorientation_deg": 40, "lower_grain's_directions": {"x": "[1-210]", "y": "[10-1-3]"}, "r²SCAN_lattice_constants_A": [3.245, 3.245, 5.154], "in_series": ["symmetric tilt about [1-210], at 140° (the tilt angle, which is 0° on (0001))", "twins by 180° about the boundary's normal"]}, "boundary_energy_J_m2": {"r²SCAN": 0.546, "PBEsol": 0.466, "RPBE": 0.502}, "work_of_separation_J_m2": {"r²SCAN": 2.94, "PBEsol": 3.16, "RPBE": 2.56}, "agreement": "The methods agree on the sign of the boundary's energy, and span 15% of r²SCAN's value. The methods agree on the sign of the work of separation, and span 20% of r²SCAN's value.", "r²SCAN_plain_faces": {"about": "r²SCAN relaxed the perfect crystal's slab, 14 Å thick or more and in its smallest repeat, at the flat cut on this plane that the potential found weakest. Where the grains' planes differ, it's the mean of their two slabs. The work to those faces is the work of that cleaving less the boundary's energy.", "work_of_cleaving_the_perfect_crystal_J_m2": 3.48, "work_of_separation_to_those_faces_J_m2": 2.94}, "r²SCAN_form": {"about": "A bond joins atoms within 3.9 Å. An atom is disturbed if its nearest shells, of twelve or more atoms, lie, as a root mean square, over a tenth of the shortest bond from their places in either grain. A hole's radius is the distance from its middle to the nearest nucleus. Counts are for one boundary.", "excess_volume_A3_per_A2": -0.01, "repeat_in_coincidence_cells": 1, "repeat's_area_A2": 53.4, "the_boundary's_plane_is": "no mirror or glide plane", "disturbed_atoms_per_nm2": 22.5, "net_bonds_missing_per_nm2": 0.0, "bonds_cut_in_separation_per_nm2": 37.5, "shortest_distances_A": {"bicrystal": {"Zr–Zr": 2.86}, "bulk": {"Zr–Zr": 3.19}}, "roomiest_hole's_radius_A": {"bicrystal": 2.29, "bulk": 2.27}}, "r²SCAN_sites": {"about": "The 12 most disturbed of the boundary's unlike sites, and then the bulk's.", "columns": ["element", "height_over_the_boundary_A", "in_each_repeat", "bonds", "shortest_bond_A", "mean_bond_A", "voronoi_volume_A3"], "rows": [["Zr", 0.4, 1, 12, 2.89, 3.19, 22.6], ["Zr", 0.42, 1, 11, 2.98, 3.11, 21.9], ["Zr", 0.47, 1, 12, 3.19, 3.33, 25.9], ["Zr", -0.89, 1, 13, 2.89, 3.31, 23.6], ["Zr", -0.86, 1, 11, 2.86, 3.18, 22.9], ["Zr", 0.48, 1, 13, 3.15, 3.33, 25.3], ["Zr", 1.8, 1, 12, 2.92, 3.23, 23.4], ["Zr", 1.91, 1, 12, 2.93, 3.21, 23.0], ["Zr", -1.89, 1, 12, 2.92, 3.22, 23.2], ["Zr", -2.13, 1, 12, 2.98, 3.21, 23.0], ["Zr", 2.78, 1, 12, 2.95, 3.22, 23.3], ["Zr", -2.53, 1, 12, 2.86, 3.23, 23.3], ["Zr", "bulk", null, 12, 3.19, 3.22, 23.5]]}, "r²SCAN_other_forms": [{"repeat_in_coincidence_cells": 1, "boundary_energy_J_m2": 0.546, "excess_volume_A3_per_A2": -0.02}, {"repeat_in_coincidence_cells": 1, "boundary_energy_J_m2": 0.557, "excess_volume_A3_per_A2": -0.02}], "r²SCAN_structure": {"about": "The relaxed bicrystal, in Cartesian Å. One boundary lies at z = 13.20, and the other at about 0.", "cell": [[3.245, 0.0, 0.0], [0.0, 16.452, 0.0], [0.0, 0.0, 26.392]], "atoms": ["Zr 0.77 1.52 0.40", "Zr 2.36 4.16 0.42", "Zr 0.71 10.12 0.47", "Zr 2.39 7.31 0.48", "Zr 0.37 13.11 1.80", "Zr 2.06 15.82 1.91", "Zr 0.67 5.38 2.78", "Zr 2.25 2.59 2.98", "Zr 0.63 8.29 3.24", "Zr 2.18 10.95 3.33", "Zr 2.14 14.08 4.42", "Zr 0.53 0.42 4.51", "Zr 2.23 6.28 5.36", "Zr 0.58 3.55 5.47", "Zr 0.57 11.93 6.00", "Zr 2.24 9.23 6.01", "Zr 0.54 15.06 7.05", "Zr 2.16 1.38 7.11", "Zr 0.60 7.22 8.03", "Zr 2.19 4.51 8.04", "Zr 2.21 12.87 8.60", "Zr 0.65 10.15 8.71", "Zr 2.15 16.05 9.67", "Zr 0.52 2.39 9.72", "Zr 0.45 5.53 10.67", "Zr 2.19 8.14 10.84", "Zr 0.64 13.81 11.06", "Zr 2.41 11.02 11.31", "Zr 0.12 0.91 12.31", "Zr 1.68 3.55 12.33", "Zr 2.48 14.93 13.60", "Zr 0.88 12.29 13.62", "Zr 2.53 6.33 13.66", "Zr 0.85 9.15 13.67", "Zr 2.87 3.34 14.99", "Zr 1.18 0.63 15.11", "Zr 2.58 11.07 15.97", "Zr 1.00 13.87 16.17", "Zr 2.62 8.16 16.43", "Zr 1.07 5.51 16.52", "Zr 1.11 2.37 17.61", "Zr 2.71 16.03 17.71", "Zr 1.01 10.17 18.56", "Zr 2.66 12.90 18.67", "Zr 2.67 4.52 19.19", "Zr 1.00 7.22 19.20", "Zr 2.71 1.39 20.25", "Zr 1.08 15.07 20.31", "Zr 2.64 9.23 21.23", "Zr 1.06 11.94 21.24", "Zr 1.03 3.58 21.79", "Zr 2.60 6.30 21.90", "Zr 1.10 0.40 22.87", "Zr 2.73 14.06 22.92", "Zr 2.79 10.92 23.87", "Zr 1.05 8.31 24.04", "Zr 2.60 2.65 24.26", "Zr 0.83 5.43 24.51", "Zr 3.12 15.54 25.51", "Zr 1.56 12.90 25.53"]}, "notes_on_the_results": {"doubts": ["Few or none of the search's random starts led straight to this form, so a lower one may well exist.", "The grains are distorted even in their middles (an atom's neighbours lie up to 0.15 Å from their places), so the two boundaries interact. ", "Its other forms may differ from it only in their grains' thickness.", "In r²SCAN and RPBE the cleaved cell is spin-polarised."]}, "run_times": ["search for the boundary's low forms, on the learned potential NEP89 (in LAMMPS) and the learned potential PET-MAD, 2 runs: 303 to 391 s each on 16 vCPUs (AMD EPYC, Intel Xeon).", "r²SCAN relaxation of the bulk, in our DFT code (2 atoms): 30 s on 16 vCPUs (AMD EPYC).", "r²SCAN relaxation of one form of the boundary, with single points of it and of the perfect crystal, in our DFT code, 3 runs (60 to 64 atoms): 437 to 1,302 s each on 16 vCPUs (AMD EPYC, Intel Xeon, Intel Xeon Platinum 8488C).", "r²SCAN single points of the bicrystal and the perfect crystal, in our DFT code (60 atoms): 576 s on 16 vCPUs (AMD EPYC).", "search for the weakest cut, on the learned potential PET-MAD (60 atoms): 62 s on 16 vCPUs (AMD EPYC).", "r²SCAN relaxation and single point of the cleaved cell, in our DFT code (60 atoms): 15,881 s on 16 vCPUs (Intel Xeon).", "PBEsol relaxation of the bulk, in our DFT code (2 atoms): 18 s on 16 vCPUs (AMD EPYC).", "PBEsol single points of the bicrystal and the perfect crystal, in our DFT code (60 atoms): 20 s on one H100.", "PBEsol single point of the cleaved cell, in our DFT code (60 atoms): 42 s on one H100.", "RPBE relaxation of the bulk, in our DFT code (2 atoms): 19 s on 16 vCPUs (AMD EPYC).", "RPBE single points of the bicrystal and the perfect crystal, in our DFT code (60 atoms): 22 s on one H100.", "RPBE single point of the cleaved cell, in our DFT code (60 atoms): 64 s on one H100.", "r²SCAN single points of the bicrystal and the perfect crystal, in our DFT code, 2 runs (60 to 64 atoms): 46 to 72 s each on one H100.", "search for the perfect crystal's weakest flat cut, on the learned potential PET-MAD (32 atoms): 21 s on 8 vCPUs (AMD EPYC).", "r²SCAN relaxation and single point of the cleaved cell, in our DFT code (32 atoms): 141 s on one H100."]}